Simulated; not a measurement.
{"formula": "Sr2MnHfO6", "space_group": "C2/m", "property": "altermagnetism and spin splitting", "method": {"name": "r²SCAN+U (U = 1.7 eV on Mn)", "program": "dft", "known_error": "Its classing of a given order agreed with a second analysis for all 137 antiferromagnets in our tests, so it is as sure as the calculated order and structure."}, "notes": ["These values belong to the calculated collinear order, which may well not be the real one, and another order would have others.", "The values leave out spin–orbit coupling.", "The remaining notes are on the crystal's structure and ground state.", "In our tests on oxides, the gap in r²SCAN with a U missed measured ones by 0.5 eV on average, and was about as often too wide as too narrow.", "r²SCAN+U can choose the wrong magnetic order, or give one to a crystal that really has none."], "caution": "The crystal's structure or ground state is in some doubt; see the notes after the results.", "structure": {"cell": {"a": 9.652, "b": 5.572, "c": 5.593, "beta": 125.35}, "sites": [["Sr", "4i", 0.2505, 0, 0.7516], ["Mn", "2a", 0, 0, 0], ["Hf", "2d", 0, 0.5, 0.5], ["O", "4i", 0.2402, 0, 0.2764], ["O", "8j", 0.0186, 0.2406, 0.7786]], "relaxed_in": "r²SCAN+U (U = 1.7 eV on Mn)", "starting_structure": "a calculated one from the Alexandria database"}, "values": {"is_altermagnet": false, "largest_spin_moment_within_a_sphere_μB": 2.57}, "ground_state": {"method": "r²SCAN+U", "program": "dft", "energy_above_hull_meV_per_atom": 0, "magnetic_order": "antiferromagnetic"}, "notes_on_the_results": {"notes": ["In the calculated order, spins are opposed in 3/5 of the Mn–Mn pairs at 5.57 Å and in all at 5.59 Å. The real crystal's pattern can be another.", "It isn't an altermagnet, since a translation takes one spin's atoms to the other's, which makes the two spins' bands the same at every k-point. None of the orders that were searched is one.", "The remaining notes are on the crystal's structure and ground state.", "In rougher runs, whose k-points may differ, another magnetic order lies only 0.4 meV per Mn above the one that is given, and has a gap in r²SCAN+U that is about 0.4 eV wider."]}}